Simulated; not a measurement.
{"formula": "YHfN2", "space_group": "R-3m", "property": "optical response and colour of a metal", "method": {"name": "r²SCAN", "program": "dft", "known_error": "In our tests on 21 metals, its reflectance near 633 nm missed the measured one by 4 percentage points in the median, but by 19 to 28 in copper, TiN and AuAl₂, and in an earlier test by 38 in VN."}, "notes": ["The spectrum is that of independent particles, without local fields or spin–orbit coupling. The free electrons' damping isn't calculated, but taken as 0.1 eV. The transitions between bands are smeared by 0.1 eV, and their lifetimes, which would smooth peaks and dips, are left out.", "A reflectance is a flat surface's at normal incidence, and the colour is that of its mirror reflection in daylight. They and ε are means over polarisations. The film is free-standing and has that mean ε, and the sunlight is AM1.5G. The sphere is far smaller than the wavelength, and a value for a range is a mean over photon energy. The dip is the lowest clear local minimum from 390 to 750 nm, and its place is only rough.", "The lowest plasmon is taken as the first energy at which ε₁ rises through zero with an ε₂ under 2, or under 5 if that zero is sharp. The strongest peak of energy loss can lie far higher."], "values": {"unscreened_plasma_energy_of_free_electrons_eV": 6.4, "least_unscreened_plasma_energy_over_polarisations_eV": 6.22, "polarisation_of_plasmon_and_onset": "none, as they are those of the mean ε", "lowest_plasmon_eV": 2.52, "interband_onset_eV": null, "width_of_clear_window_above_plasmon_eV": 0.54, "reflectance_percent": {"450 nm": 2, "550 nm": 74, "633 nm": 87, "650 nm": 88}, "permittivity_at_633_nm": {"ε1": -5.3, "ε2": 1.1}, "dip_in_reflectance": {"wavelength_nm": 460, "reflectance_percent": 1}, "interband_ε2": {"0.5 eV": 21, "0.75 eV": 8.1, "1 eV": 3.0, "1.25 eV": 1.6, "1.5 eV": 1.0, "2 eV": 0.5, "3 eV": 0.71, "5 eV": 4.3}, "plasmonic_quality_−ε1/ε2_at_633_nm": 5.0, "colour_CIELAB": {"L*": 86, "a*": -4, "b*": 95, "C*": 95}, "sunlight_absorbed_by_an_opaque_piece_percent": 27, "daylight_through_a_10_nm_film_percent": 89, "width_of_hyperbolic_range_eV": 0.0, "absorption_of_a_small_sphere_in_water_um2_per_um3": {"400 to 700 nm": 46, "700 to 1350 nm": 2.9}, "mean_interband_ε2_from_800_to_2500_nm": 5.6}, "structure": {"cell": {"a": 3.297, "c": 16.414}, "sites": [["Y", "3a", 0, 0, 0], ["Hf", "3b", 0, 0, 0.5], ["N", "6c", 0, 0, 0.2418]], "relaxed_in": "r²SCAN", "starting_structure": "a calculated one from the Alexandria database"}, "ground_state": {"method": "r²SCAN", "program": "dft", "energy_above_hull_meV_per_atom": 0, "magnetic_order": "none"}, "notes_on_the_results": {"notes": ["The free electrons' plasma energy is 6.40 eV (6.2 across c and 6.8 along c). With the transitions between bands, the lowest plasmon lies at 2.52 eV, where the mean ε₁ rises through zero and ε₂, with the free electrons' part, is 0.55. By axis, the lowest plasmons are: 2.51 eV across c and 2.54 eV along c.", "The mean ε₂ of the transitions between bands is already over 1 at 0.3 eV, the lowest energy that is looked at, so no onset is given. But it falls under 1 higher up. Counting only energies below 5 eV, it stays there longest from 1.51 eV, and that stretch ends at 3.06 eV. It stays under 1 from the plasmon up to 3.06 eV, which is a clear window of 0.54 eV.", "At 633 nm, depending on the polarisation, it reflects 84% across c and 91% along c, a contrast of 7 points.", "Between 0.5 and 5 eV, a small sphere of it in water absorbs with its most prominent peak at 2.12 eV, where its cross-section for each volume is 284 μm² per μm³ and ε is −3.6 + 0.55i. The sphere's plasmon needs ε₁ near −3.5 and a small ε₂."]}, "run_times": {"this_property": ["r²SCAN single point with independent-particle optics (4 atoms, 1,323 k-points, 28 empty bands): 2.3 min on 4 vCPUs (AMD EPYC)."]}}